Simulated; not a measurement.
{"formula": "Y2Ir2Ga3", "space_group": "C2/m", "property": "optical response and colour of a metal", "method": {"name": "r²SCAN", "program": "dft", "known_error": "In our tests on 21 metals, its reflectance near 633 nm missed the measured one by 4 percentage points in the median, but by 19 to 28 in copper, TiN and AuAl₂, and in an earlier test by 38 in VN."}, "notes": ["The spectrum is that of independent particles, without local fields or spin–orbit coupling. The free electrons' damping isn't calculated, but taken as 0.1 eV. The transitions between bands are smeared by 0.1 eV, and their lifetimes, which would smooth peaks and dips, are left out.", "A reflectance is a flat surface's at normal incidence, and the colour is that of its mirror reflection in daylight. They and ε are means over polarisations. The film is free-standing and has that mean ε, and the sunlight is AM1.5G. The sphere is far smaller than the wavelength, and a value for a range is a mean over photon energy.", "The lowest plasmon is taken as the first energy at which ε₁ rises through zero with an ε₂ under 2, or under 5 if that zero is sharp. The strongest peak of energy loss can lie far higher. Over 8 eV ε₁ often grazes zero, so the plasmon can be many eV wide, and another zero could have counted. Its energy hasn't been tested against measurement."], "values": {"unscreened_plasma_energy_of_free_electrons_eV": 4.15, "least_unscreened_plasma_energy_over_polarisations_eV": 3.59, "polarisation_of_plasmon_and_onset": "in the direction in which the crystal conducts best", "lowest_plasmon_eV": 14.97, "interband_onset_eV": null, "reflectance_percent": {"450 nm": 42, "550 nm": 46, "633 nm": 50, "650 nm": 51}, "permittivity_at_633_nm": {"ε1": 0.47, "ε2": 14}, "interband_ε2": {"0.5 eV": 36, "0.75 eV": 35, "1 eV": 29, "1.25 eV": 27, "1.5 eV": 20, "2 eV": 14, "3 eV": 14, "5 eV": 8.5}, "colour_CIELAB": {"L*": 74, "a*": 2, "b*": 5, "C*": 5}, "sunlight_absorbed_by_an_opaque_piece_percent": 46, "daylight_through_a_10_nm_film_percent": 33, "width_of_hyperbolic_range_eV": 0.0, "absorption_of_a_small_sphere_in_water_um2_per_um3": {"400 to 700 nm": 16, "700 to 1350 nm": 6.0}, "mean_interband_ε2_from_800_to_2500_nm": 29}, "structure": {"cell": {"a": 10.069, "b": 4.137, "c": 6.932, "beta": 114.18}, "sites": [["Y", "4i", 0.3514, 0, 0.2291], ["Ir", "4i", 0.3654, 0, 0.7981], ["Ga", "2a", 0, 0, 0], ["Ga", "4i", 0.1357, 0, 0.4445]], "relaxed_in": "r²SCAN", "starting_structure": "a calculated one from the Alexandria database"}, "ground_state": {"method": "r²SCAN", "program": "dft", "energy_above_hull_meV_per_atom": 39, "magnetic_order": "none"}, "notes_on_the_results": {"notes": ["The free electrons' plasma energy is 4.15 eV (4.7 along b, 4.1 along c and 3.6 perpendicular to the bc plane). The plasmon is given for light polarised in the direction in which the crystal conducts best. That polarisation's ε₁ first rises through zero at 2.66 eV, but with an ε₂ of 9.4 that is too damped to count as a plasmon. The lowest zero that is sharp, or has little loss, is the plasmon at 14.97 eV.", "For light polarised in the direction in which the crystal conducts best, the ε₂ of the transitions between bands is already over 1 at 0.3 eV, the lowest energy that is looked at, so no onset is given. A clear window, in which it stays under 1 just above the plasmon, is looked for only where the plasmon lies under 5 eV.", "At 633 nm, by axis, ε is −6.4 + 14i along b, −0.18 + 14i at 32° from a and 7.9 + 15i at 56° from c. Depending on the polarisation, the reflectance runs from 44 to 59%, a contrast of 15 points.", "The absorption of a small sphere of it in water has no strong, clear peak between 0.5 and 5 eV, but rises to 55 μm² per μm³ by 5 eV. The sphere's plasmon needs ε₁ near −3.5 and a small ε₂.", "From 0.72 eV to 2.65 eV, ε₁ is negative for one polarisation and positive for another, and that is the widest of several such stretches. But to count as hyperbolic it has to be larger in size than ε₂ in both, and no such range is 0.05 eV wide. Within that stretch it comes nearest at 1.92 eV, where ε is −7.2 + 14i along b and 7.7 + 15i at 54° from a."]}, "run_times": {"this_property": ["r²SCAN single point with independent-particle optics (7 atoms, 480 k-points, 240-point k-mesh for the optics, 108 bands, k·p interpolation between the k-points): 1.9 min on 4 vCPUs (AMD EPYC)."]}}